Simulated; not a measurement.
{"material": "amorphous Ba₀.₈Nb₀.₂O₁.₁₁N₀.₁₂ on 4H-SiC", "family": "amorphous insulators on GaN and silicon carbide", "design": {"channel": "4H-SiC", "host": "Ba", "guest": "Nb", "share": 0.2, "nitrogen": 0.1}, "what": "one cell of amorphous Ba₀.₈Nb₀.₂O₁.₁₁N₀.₁₂", "formula": "Ba32Nb8N4O46", "method": "Quenched from the melt with the learned potential PET-MAD, which also gave the vibrations, and relaxed with its cell in r²SCAN (our DFT code). The gap with vibrations is from one snapshot, so its difference from the gap at rest is noisy. A gap is at Γ. It passes over one filled level for every 20 anions, and up to as many empty ones that are spread over fewer than ten atoms. The optical permittivity is from r²SCAN in VASP.", "check_against_measurements": {"summary": "Barriers for holes were compared with 18 photoemission values from three groups, mostly of simple oxides on GaN. A change of insulator within one group's values was 0.63 eV off, against 1.03 eV for predicting no change, but among the metal oxides alone it was hardly better than predicting no change. Barriers for electrons failed the same check (1.6 eV off, no better than no change), and oxynitrides, the interface's own dipole and the other properties are unchecked.", "properties": {"barrier for holes": {"bar": "missed, with an error in a change of 0.63 eV, where 0.5 was allowed and predicting no change gives 1.03", "least_change_taken_as_resolved": "0.65 eV"}}, "failed": {"barrier for electrons": "an error in a change of 1.63 eV, against a bar of 0.50 and 1.60 for predicting no change"}}, "known_limit": "Against 12 measured cases on GaN and SiC, ten of this method's conduction edges were within about 0.8 eV, as often high as low. MgO's was about 3 eV too low, and that of an oxide of Al and Ti 1.5 eV too high. So a change in the barrier for electrons between insulators was no better than predicting none.", "caveats": ["By our own rule, a cell is partly crystallised if its cations' strongest Bragg peak is over half a perfect crystal's. Glassy ones have 0.15 to 0.4 of it, and some lie between.", "The hybrid's gaps of these glasses can miss those of real films by about 2 eV either way. Silica's is 9.9 eV against a measured 8.9 (Afanas'ev and Stesmans, 2000), and MgO's barriers on GaN are 2.3 eV for holes and 0.1 for electrons, against a measured 1.2 and 2.8 (Supardan and colleagues, 2019)."], "quench_ps": 14.1, "partly_crystallised": false, "gap_ev": {"r2scan": 2.736, "hse06": 3.546, "dielectric_dependent_pbe0": 4.57, "dielectric_dependent_pbe0_with_vibrations": 4.36}, "cations": {"Ba": {"anions_around": 5.188, "median_bond_angstrom": 2.708}, "Nb": {"anions_around": 4.25, "median_bond_angstrom": 1.899}}, "largest_force_left_ev_angstrom": 0.042, "structure_from_learned_potential": {"lattice_angstrom": [[12.805, 0.0, 0.0], [0.0, 12.805, 0.0], [0.0, 0.0, 12.805]], "sites_fractional": [["Ba", 0.3074, 0.7469, 0.753], ["O", 0.2562, 0.7521, 0.4007], ["O", 0.9778, 0.9709, 0.7015], ["Ba", 0.9002, 0.7826, 0.1003], ["Ba", 0.8332, 0.9091, 0.581], ["N", 0.992, 0.3389, 0.6247], ["Ba", 0.2961, 0.2188, 0.754], ["O", 0.0836, 0.6953, 0.0832], ["O", 0.2526, 0.1089, 0.978], ["O", 0.4456, 0.1261, 0.5699], ["Nb", 0.6447, 0.3673, 0.379], ["Ba", 0.194, 0.6373, 0.2508], ["Nb", 0.9357, 0.6997, 0.3655], ["O", 0.6116, 0.0072, 0.9777], ["Ba", 0.8837, 0.4697, 0.2219], ["Ba", 0.6159, 0.6482, 0.2529], ["O", 0.0059, 0.138, 0.1622], ["Ba", 0.9414, 0.6225, 0.8002], ["Ba", 0.1174, 0.5174, 0.9904], ["O", 0.1119, 0.0767, 0.3886], ["O", 0.7908, 0.3496, 0.1036], ["Ba", 0.0637, 0.1287, 0.5818], ["O", 0.8291, 0.086, 0.4586], ["O", 0.2359, 0.264, 0.5699], ["O", 0.4281, 0.6029, 0.8464], ["O", 0.8817, 0.7211, 0.5025], ["N", 0.8327, 0.6678, 0.2696], ["Ba", 0.0731, 0.2759, 0.2825], ["Ba", 0.8138, 0.2538, 0.5583], ["Ba", 0.3977, 0.4242, 0.2469], ["Ba", 0.1349, 0.0089, 0.8281], ["Nb", 0.6333, 0.9425, 0.1075], ["O", 0.7781, 0.5938, 0.7283], ["O", 0.8477, 0.7554, 0.9104], ["Ba", 0.6082, 0.0599, 0.7397], ["O", 0.581, 0.8064, 0.1021], ["O", 0.3092, 0.5402, 0.662], ["Ba", 0.9164, 0.0204, 0.2964], ["Ba", 0.8661, 0.9492, 0.869], ["Ba", 0.2269, 0.2942, 0.0388], ["O", 0.5799, 0.2899, 0.2698], ["O", 0.0944, 0.2111, 0.7951], ["O", 0.9849, 0.4247, 0.8572], ["Ba", 0.1551, 0.4451, 0.5423], ["O", 0.346, 0.9766, 0.4557], ["O", 0.7753, 0.9465, 0.1425], ["O", 0.8577, 0.2282, 0.7732], ["O", 0.0419, 0.3759, 0.1196], ["Ba", 0.6705, 0.7251, 0.8169], ["Ba", 0.3998, 0.9889, 0.9585], ["Nb", 0.5604, 0.8338, 0.5468], ["O", 0.4507, 0.3752, 0.7462], ["O", 0.2641, 0.417, 0.8597], ["O", 0.6312, 0.9616, 0.5446], ["O", 0.0002, 0.8272, 0.3198], ["O", 0.1706, 0.6855, 0.8901], ["Ba", 0.4186, 0.6301, 0.0557], ["Ba", 0.6122, 0.0933, 0.3946], ["Ba", 0.1672, 0.0379, 0.1475], ["Ba", 0.7494, 0.5751, 0.547], ["Nb", 0.366, 0.4854, 0.7848], ["O", 0.2808, 0.494, 0.104], ["N", 0.4353, 0.858, 0.6239], ["O", 0.2621, 0.8676, 0.8957], ["O", 0.7906, 0.3946, 0.3883], ["O", 0.0653, 0.8977, 0.9934], ["N", 0.625, 0.2801, 0.4904], ["O", 0.3077, 0.4492, 0.4185], ["O", 0.2298, 0.0068, 0.6376], ["Ba", 0.9234, 0.2541, 0.0194], ["Ba", 0.4376, 0.3461, 0.548], ["Ba", 0.1501, 0.8871, 0.4683], ["Nb", 0.9822, 0.3068, 0.765], ["O", 0.5573, 0.5095, 0.1241], ["O", 0.0247, 0.5807, 0.3617], ["O", 0.5664, 0.4903, 0.411], ["O", 0.7236, 0.9123, 0.7534], ["O", 0.633, 0.7269, 0.6096], ["O", 0.4095, 0.0386, 0.76], ["Ba", 0.2928, 0.1623, 0.4037], ["Ba", 0.6148, 0.3377, 0.0737], ["O", 0.246, 0.225, 0.2192], ["Ba", 0.3932, 0.6261, 0.4619], ["Nb", 0.374, 0.0002, 0.6047], ["Ba", 0.3946, 0.8486, 0.2826], ["Nb", 0.1675, 0.7912, 0.9978], ["O", 0.5506, 0.0049, 0.2096], ["O", 0.2667, 0.8168, 0.1064], ["O", 0.4098, 0.6472, 0.2607], ["O", 0.5376, 0.7869, 0.4109]]}, "structure_after_r2scan": {"lattice_angstrom": [[13.189, -0.363, -0.055], [-0.363, 12.662, 0.096], [-0.055, 0.096, 12.332]], "sites_fractional": [["Ba", 0.2954, 0.7585, 0.7448], ["O", 0.2593, 0.745, 0.4102], ["O", 0.9838, 0.9605, 0.709], ["Ba", 0.9037, 0.7781, 0.1085], ["Ba", 0.8393, 0.9008, 0.5847], ["N", 0.9909, 0.3194, 0.6158], ["Ba", 0.3006, 0.2202, 0.7588], ["O", 0.0753, 0.6861, 0.0857], ["O", 0.2664, 0.1166, 0.9684], ["O", 0.4338, 0.1425, 0.5718], ["Nb", 0.6393, 0.3625, 0.3745], ["Ba", 0.1954, 0.6229, 0.2529], ["Nb", 0.9432, 0.6894, 0.3877], ["O", 0.6192, 0.0111, 0.9625], ["Ba", 0.8825, 0.4707, 0.2254], ["Ba", 0.6145, 0.6515, 0.2536], ["O", 0.011, 0.1362, 0.1551], ["Ba", 0.9308, 0.635, 0.7879], ["Ba", 0.112, 0.5154, 0.9805], ["O", 0.1233, 0.0593, 0.3734], ["O", 0.7813, 0.3538, 0.101], ["Ba", 0.0588, 0.1177, 0.5798], ["O", 0.8916, 0.0843, 0.4757], ["O", 0.2324, 0.2639, 0.5743], ["O", 0.4163, 0.62, 0.8419], ["O", 0.9075, 0.7014, 0.5368], ["N", 0.8294, 0.6595, 0.3033], ["Ba", 0.0755, 0.2773, 0.2844], ["Ba", 0.8106, 0.2403, 0.5507], ["Ba", 0.3922, 0.4202, 0.2388], ["Ba", 0.1383, 0.0064, 0.8317], ["Nb", 0.6372, 0.9384, 0.0932], ["O", 0.7616, 0.5928, 0.7386], ["O", 0.8478, 0.7621, 0.9155], ["Ba", 0.6198, 0.065, 0.7441], ["O", 0.5888, 0.7989, 0.0774], ["O", 0.3061, 0.5469, 0.6536], ["Ba", 0.922, 0.0125, 0.297], ["Ba", 0.8697, 0.9624, 0.8764], ["Ba", 0.2097, 0.2915, 0.0283], ["O", 0.5682, 0.2851, 0.2623], ["O", 0.09, 0.2102, 0.8071], ["O", 0.9817, 0.4234, 0.8444], ["Ba", 0.1547, 0.4423, 0.5443], ["O", 0.3678, 0.9842, 0.4503], ["O", 0.7742, 0.944, 0.1348], ["O", 0.8575, 0.2137, 0.78], ["O", 0.0322, 0.3791, 0.123], ["Ba", 0.6694, 0.7316, 0.8257], ["Ba", 0.4024, 0.995, 0.9652], ["Nb", 0.5743, 0.85, 0.5434], ["O", 0.4478, 0.3912, 0.7496], ["O", 0.2584, 0.4205, 0.8537], ["O", 0.6454, 0.9818, 0.528], ["O", 0.0002, 0.8215, 0.3321], ["O", 0.1505, 0.6936, 0.8795], ["Ba", 0.4163, 0.6402, 0.0538], ["Ba", 0.5525, 0.0974, 0.384], ["Ba", 0.1666, 0.039, 0.157], ["Ba", 0.7385, 0.5772, 0.5488], ["Nb", 0.3608, 0.4956, 0.7818], ["O", 0.2747, 0.496, 0.098], ["N", 0.4581, 0.87, 0.6323], ["O", 0.2625, 0.8684, 0.9038], ["O", 0.7824, 0.3856, 0.3858], ["O", 0.0705, 0.8974, 0.0062], ["N", 0.6169, 0.2728, 0.4891], ["O", 0.3022, 0.45, 0.4124], ["O", 0.2437, 0.9781, 0.6421], ["Ba", 0.9089, 0.2552, 0.0209], ["Ba", 0.4389, 0.353, 0.5467], ["Ba", 0.1542, 0.8798, 0.4693], ["Nb", 0.9809, 0.2968, 0.7632], ["O", 0.552, 0.5149, 0.1193], ["O", 0.0258, 0.5733, 0.3665], ["O", 0.568, 0.4852, 0.4123], ["O", 0.7312, 0.9226, 0.7535], ["O", 0.6539, 0.748, 0.6011], ["O", 0.4189, 0.0467, 0.7639], ["Ba", 0.2846, 0.1667, 0.4094], ["Ba", 0.6095, 0.349, 0.0596], ["O", 0.2448, 0.2324, 0.2175], ["Ba", 0.3975, 0.6273, 0.4643], ["Nb", 0.3833, 0.0018, 0.6109], ["Ba", 0.3907, 0.8475, 0.2816], ["Nb", 0.1614, 0.7876, 0.0017], ["O", 0.548, 0.9931, 0.1915], ["O", 0.2615, 0.8, 0.1144], ["O", 0.4136, 0.6494, 0.2613], ["O", 0.5391, 0.7979, 0.4075]]}, "run_times": ["r²SCAN and HSE06 on the channel's crystal in our DFT code (8 atoms): 8 s on 16 vCPUs (Intel Xeon).", "melt, quench and vibrations of the glass with PET-MAD, 6 runs (90 atoms): 1,623 to 1,801 s each on 4 vCPUs (AMD EPYC).", "r²SCAN relaxation of the glass in our DFT code, 6 runs (90 atoms): 170 to 760 s each on 16 vCPUs (AMD EPYC, Intel Xeon).", "levels of the glass in our DFT code, once with HSE06 and twice with dielectric-dependent PBE0, 6 runs (90 atoms): 284 to 591 s each on 16 vCPUs (AMD EPYC, Intel Xeon).", "melt and quench of the insulator on the channel with PET-MAD, 10 runs (269 atoms): 977 to 3,625 s each on 16 vCPUs (AMD EPYC).", "r²SCAN relaxation of the stack in our DFT code, 10 runs (365 atoms): 337 to 816 s each on 16 vCPUs (AMD EPYC, Intel Xeon)."]}